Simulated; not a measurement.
{"formula": "SrRh2As2", "space_group": "P4/nmm", "property": "Bader charges", "method": {"name": "r²SCAN, with Bader's analysis of the density", "program": "our DFT code", "known_error": "In our tests on over 100 crystals, our DFT code's and VASP's mean charges of an element differed by 0.01 e in the median, and by about 0.3 e at most, in perchlorates, where our DFT code's match a calculation with all the electrons."}, "notes": ["Sites are numbered by element in the order of the structure's list, and are given only where an element's atoms differ by 0.05 e or more.", "A Bader charge is not an oxidation state: in a salt it's usually smaller, and in an alloy it also counts how the atoms share the space.", "Our own script averages the atoms' charges, and gives any maximum of the density on a bond between two like atoms of a non-metal or metalloid to those atoms.", "Electrons between the atoms, as in an electride, count as an atom's unless the density has a maximum there."], "caution": "The crystal's structure or ground state is in some doubt; see the notes after the results.", "values": {"mean_charges_e": {"Sr": 1.4, "Rh": -0.43, "As": -0.27}, "charges_of_unlike_sites_e": {"Rh1": -0.33, "Rh2": -0.52, "As1": -0.21, "As2": -0.34}, "mean_basin_volumes_Å3": {"Sr": 17.3, "Rh": 19.3, "As": 19.0}}, "structure": {"origin_choice": 2, "cell": {"a": 4.351, "c": 9.926}, "sites": [["Sr", "2c", 0.25, 0.25, 0.2566], ["Rh", "2a", 0.75, 0.25, 0], ["Rh", "2c", 0.25, 0.25, 0.6173], ["As", "2b", 0.75, 0.25, 0.5], ["As", "2c", 0.25, 0.25, 0.8703]], "relaxed_in": "r²SCAN", "starting_structure": "a calculated one from the Open Quantum Materials Database"}, "ground_state": {"method": "r²SCAN", "program": "our DFT code", "energy_above_hull_meV_per_atom": 48, "magnetic_order": "ferromagnetic", "kind_of_order_is_decided_in_this_method": false}, "notes_on_the_results": {"notes": ["The remaining notes are on the crystal's structure and ground state.", "The crystal lies 48 meV per atom above another structure of this formula, one from our own calculations in space group P2_1/c.", "Another structure of this formula, one from the Materials Project in space group I4/mmm, lies 41 meV per atom below the crystal.", "The magnetic order is undecided, since the lowest states are too close to rank with confidence. DFT often gives a metal weak moments that the real one lacks, so this one's may not be real."]}, "run_times": {"this_property": ["Our DFT code, r²SCAN single point with Bader charges (10 atoms, 512 k-points, spin-polarised): 45 s on 16 vCPUs (Intel Xeon)."]}}